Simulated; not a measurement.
{"formula": "Nb6CrRu", "space_group": "I4/mmm", "property": "orbital make-up of the electronic states", "method": {"name": "r²SCAN, with Löwdin's projections of the states", "program": "our DFT code", "known_error": "In our tests on 61 crystals, our DFT code and VASP agreed within 0.05 eV on a centre and 1 point on a share nine times in ten, but another choice of orbitals often changes a share by 10 to 60% of itself, and typically moves a centre by 0.1 eV, or by 0.3 for an early metal's d and 0.7 for a metal's p."}, "notes": ["Our DFT code projects the states on free atoms' orbitals, made orthogonal by Löwdin's method, and our own script averages over energy, so counts and shares are approximate.", "A shell's centre is the mean energy of the middle 80% of its filled states, over all its element's atoms, and its marks are the means around their 10% and 90% points. Its count includes its share of the bonds, so a formally empty shell has one too.", "Energies are from the Fermi level, and states are counted down to −12 eV, or −17 for Nb 4d and Cr 3d. A shell may have gaps between its marks, so its centre is a mean and needn't be a level. Weight in a distant band can pull a mark far out, and the centre too.", "Densities of states are of both spins, and are converged to about 5%, except beside narrow peaks and in dips. Those at the Fermi level are averaged over about 0.1 eV, so beside a steep edge they take in its tail.", "The rest of the states lies in shells that aren't named, such as most elements' outer s, or in no orbital, as between the atoms. Most metals' empty p shells aren't projected on, so their neighbours' counts and shares take in part of that weight.", "The remaining notes are on the crystal's structure and ground state.", "r²SCAN puts the magnetic metals Cr, Fe and Co too low in energy beside many of their compounds, so one that has been made can seem unstable, most of all where that element is among its competing phases."], "values": {"filled_shells": {"Nb 4d": {"electrons_per_atom": 4.2, "centre_eV": -2.04, "lower_mark_eV": -3.9, "upper_mark_eV": -0.5}, "Cr 3d": {"electrons_per_atom": 5.2, "centre_eV": -1.36, "lower_mark_eV": -3.2, "upper_mark_eV": -0.4}, "Ru 4d": {"electrons_per_atom": 7.2, "centre_eV": -3.05, "lower_mark_eV": -4.1, "upper_mark_eV": -1.3}}, "states_at_the_fermi_level_per_eV_per_atom": 0.62, "mean_states_per_eV_per_atom_in_ranges_from_the_fermi_level": {"−1.5 to 0 eV": 1.26, "−0.3 to 0 eV": 0.8, "0 to 0.3 eV": 0.58, "0 to 1.5 eV": 0.78}, "shares_at_the_fermi_level_percent": {"Nb 4d": 62, "Cr 3d": 16, "Ru 4d": 6, "the rest": 17}, "states_at_the_fermi_level_per_eV_per_atom_of_its_element": {"Nb 4d": 0.51, "Cr 3d": 0.79, "Ru 4d": 0.29}}, "structure": {"cell": {"a": 4.524, "c": 12.971}, "sites": [["Nb", "4e", 0, 0, 0.2473], ["Nb", "8g", 0, 0.5, 0.1195], ["Cr", "2a", 0, 0, 0], ["Ru", "2b", 0, 0, 0.5]], "relaxed_in": "r²SCAN", "starting_structure": "a calculated one from the Alexandria database"}, "ground_state": {"method": "r²SCAN", "program": "our DFT code", "energy_above_hull_meV_per_atom": 72, "magnetic_order": "none"}, "notes_on_the_results": {"notes": ["Within 1.5 eV of the Fermi level the density of states, per eV and atom and averaged over about 0.1 eV, is highest (1.74) at −0.80 eV. Within 1.5 eV of the Fermi level it is lowest (0.57) at +0.25 eV."]}, "run_times": {"this_property": ["Our DFT code, r²SCAN single point with density of states (8 atoms, 8×8×8 k-mesh, 15×15×15 k-mesh for the density of states): 21 s on 16 vCPUs (AMD EPYC)."]}}